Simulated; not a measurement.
{"guest": "Ti", "face": "CoSi₂(111)", "about": "Ti in place of Si, from the face inwards. That bears on whether it gathers at the face of a growing film of CoSi2, or is buried in it. The face was cut from the crystal with a = 5.35 Å, with Si outermost. ", "method": "Plane-wave PAW DFT in VASP 6.6.1, with its usual datasets at 450 eV. rev-vdW-DF2 made the structures, from the proposals of the learned potential PET-MAD. RPBE, BEEF-vdW and r²SCAN+rVV10 are single points on those, with all lengths scaled to each one's own lattice. The face is an ideal one, in a small cell with no other defect, and energies are electronic unless they say otherwise. The slab is Co16Si32, 10.7 Å thick with its lowest 12 atoms held, in a cell of 0.50 nm² by 24.3 Å. Its k-mesh is 3×3 for structures and 5×5 for energies, which are extrapolated from a Gaussian smearing of 0.2 eV, and have a dipole correction. The slab's runs have no spin, and each state was tested for a magnet from one start in rev-vdW-DF2. Against rev-vdW-DF2's, lengths are +0.7% in RPBE, +0.2% in BEEF-vdW, -0.7% in r²SCAN+rVV10. The guest is counted from solid Ti, and the atom that it replaces from solid Si, which needn't be in equilibrium with this compound.", "search": "One Si atom was replaced in each of 4 of its planes. At each site, PET-MAD relaxed 32 starts up to 1.5 Å off the site, and DFT the lowest one or two that stayed within 2.4 Å of it and left the other atoms on theirs. Any structure in which whole planes of the film had slid was set aside, even if lower, since these values are for the unfaulted film. The guest may be lower between the atoms, on top of the face, or where a neighbour has filled the site, none of which is sought here, and nor is any barrier.", "known_errors": ["Our check against measurements, mostly quoted ones, had only lone atoms in pure metals, with no halogen and only two on a lattice site. It added the interstitials' zero-point energies. For the deepest H's energy against the enthalpy of solution in the bulk, in 14 cases (H), rev-vdW-DF2 was off by a mean 0.11 eV (24% of their mean size), and by 21% in the changes between them, which met our mark. The first figure is 42% in RPBE, 52% in BEEF-vdW and 23% in r²SCAN+rVV10. For the face's state against the deepest, beside the enthalpy of segregation, in 15 cases (C, S, Si and H), rev-vdW-DF2 was off by a mean 0.29 eV (23% of their mean size), and by 56% in the changes between them, which missed our mark. The first figure is 25% in RPBE, 25% in BEEF-vdW and 30% in r²SCAN+rVV10. Those on a lattice site were off by 0.70 eV (50%) and 0.75 eV (79%), against measurements that we had marked beforehand as weak.", "In random samples, the differences between a case's states and tops moved by a mean 0.01 eV (1% of their mean size) and at most 0.10 eV, in 174 cases, with two more k-points each way in rev-vdW-DF2. Lone atoms' formation energies then moved by a mean 0.01 eV (1% of their mean size) and at most 0.14 eV, in 171 cases. The Bader charges' grid wasn't tested.", "Our DFT code, a second code with its own datasets, differed on the energies between states and tops by a mean 0.02 eV (1% of their mean size) and at most 0.14 eV, in 122 cases, and in r²SCAN+rVV10 by a mean 0.02 eV (1% of their mean size) and at most 0.15 eV, in 122 cases. It didn't repeat the formation energies.", "On lattice sites, a larger slab moved those differences in rev-vdW-DF2 by a mean 0.11 eV (13% of their mean size) and at most 0.53 eV, in 18 cases, and the formation energies by a mean 0.09 eV (5% of their mean size) and at most 0.59 eV, in 20 cases.", "Between the atoms, a larger slab moved those differences in rev-vdW-DF2 by a mean 0.08 eV (4% of their mean size) and at most 0.37 eV, in 9 cases, and the formation energies by a mean 0.05 eV (4% of their mean size) and at most 0.20 eV, in 9 cases.", "With three times the starts, on the same potential, 1 of 119 states and 1 of 15 tops were new or over 0.05 eV lower."], "sites": [{"site_under_the_outermost_atoms_Å": 0.0, "the_guest_lies": "beside or over the vacancy, rather than in it", "formation_energy_eV": {"rev-vdW-DF2": -0.09, "RPBE": -0.26, "BEEF-vdW": -0.33, "r²SCAN+rVV10": -0.09, "range": "0.24 eV, 125% of their mean size", "signs": "agree"}, "energy_over_that_at_6.1_Å_eV": {"rev-vdW-DF2": 0.15, "RPBE": -0.09, "BEEF-vdW": -0.17, "r²SCAN+rVV10": -0.05, "range": "0.32 eV, 278% of their mean size", "signs": "differ"}, "in_rev-vdW-DF2": {"move_off_the_site_Å": 2.04, "height_over_the_clean_face's_outermost_atoms_Å": -2.04, "nearest_neighbours_Å": {"Si": [2.45, 2.45, 2.45, 2.51, 2.51, 2.51, 2.57], "Co": [2.56, 2.56, 2.57, 2.73, 2.73, 2.73]}, "bader_charge_e": 1.12, "largest_move_of_a_film_atom_Å": 0.26, "it_and_its_neighbours_Å": "Ti 0.00 0.00 -2.04; Si 2.02 -1.16 -1.26; Si -2.02 -1.16 -1.26; Si 0.00 2.33 -1.26; Si 0.00 -2.30 -3.05; Si -1.99 1.15 -3.05; Si 1.99 1.15 -3.05; Co 0.00 -2.21 -0.74; Co -1.91 1.10 -0.74; Co 1.91 1.10 -0.74; Si 0.00 0.00 -4.61; Co 1.89 -1.09 -3.68; Co -1.89 -1.09 -3.68; Co 0.00 2.18 -3.68"}}, {"site_under_the_outermost_atoms_Å": 1.5, "the_guest_lies": "in the site", "formation_energy_eV": {"rev-vdW-DF2": -0.29, "RPBE": -0.19, "BEEF-vdW": -0.19, "r²SCAN+rVV10": -0.15, "range": "0.14 eV, 68% of their mean size", "signs": "agree"}, "energy_over_that_at_6.1_Å_eV": {"rev-vdW-DF2": -0.05, "RPBE": -0.02, "BEEF-vdW": -0.03, "r²SCAN+rVV10": -0.11, "range": "0.09 eV, of values near zero", "signs": "too near zero to tell"}, "in_rev-vdW-DF2": {"move_off_the_site_Å": 0.17, "height_over_the_clean_face's_outermost_atoms_Å": -1.29, "nearest_neighbours_Å": {"Co": [2.33, 2.33, 2.33, 2.46], "Si": [2.61, 2.61, 2.61, 2.76, 2.76, 2.76]}, "bader_charge_e": 1.22, "largest_move_of_a_film_atom_Å": 0.11, "it_and_its_neighbours_Å": "Ti 0.00 0.00 -1.29; Co 1.93 -1.12 -0.63; Co -1.93 -1.12 -0.63; Co 0.00 2.23 -0.63; Co 0.00 0.00 -3.75; Si -1.95 1.13 0.03; Si 1.95 1.13 0.03; Si 0.00 -2.25 0.03; Si 0.00 2.18 -2.97; Si -1.89 -1.09 -2.97; Si 1.89 -1.09 -2.97"}}, {"site_under_the_outermost_atoms_Å": 4.5, "the_guest_lies": "in the site", "formation_energy_eV": {"rev-vdW-DF2": -0.21, "RPBE": -0.13, "BEEF-vdW": -0.13, "r²SCAN+rVV10": 0.0, "range": "0.21 eV, 179% of their mean size", "signs": "too near zero to tell"}, "energy_over_that_at_6.1_Å_eV": {"rev-vdW-DF2": 0.03, "RPBE": 0.04, "BEEF-vdW": 0.03, "r²SCAN+rVV10": 0.04, "range": "0.01 eV, of values near zero", "signs": "too near zero to tell"}, "in_rev-vdW-DF2": {"move_off_the_site_Å": 0.09, "height_over_the_clean_face's_outermost_atoms_Å": -4.45, "nearest_neighbours_Å": {"Co": [2.36, 2.36, 2.36, 2.4], "Si": [2.7, 2.7, 2.7, 2.71, 2.71, 2.71]}, "bader_charge_e": 1.24, "largest_move_of_a_film_atom_Å": 0.19, "it_and_its_neighbours_Å": "Ti 0.00 0.00 -4.45; Co 1.94 -1.12 -3.70; Co 0.00 2.24 -3.70; Co -1.94 -1.12 -3.70; Co 0.00 0.00 -6.85; Si 1.91 1.10 -2.90; Si 0.00 -2.21 -2.90; Si -1.91 1.10 -2.90; Si 1.89 -1.09 -6.06; Si 0.00 2.18 -6.06; Si -1.89 -1.09 -6.06"}}, {"site_under_the_outermost_atoms_Å": 6.1, "the_guest_lies": "in the site", "formation_energy_eV": {"rev-vdW-DF2": -0.24, "RPBE": -0.17, "BEEF-vdW": -0.16, "r²SCAN+rVV10": -0.04, "range": "0.20 eV, 131% of their mean size", "signs": "agree"}, "in_rev-vdW-DF2": {"move_off_the_site_Å": 0.01, "height_over_the_clean_face's_outermost_atoms_Å": -6.08, "nearest_neighbours_Å": {"Co": [2.35, 2.35, 2.35, 2.41], "Si": [2.7, 2.7, 2.7, 2.71, 2.71, 2.71]}, "bader_charge_e": 1.24, "largest_move_of_a_film_atom_Å": 0.13, "it_and_its_neighbours_Å": "Ti 0.00 0.00 -6.08; Co 0.00 -2.23 -6.83; Co 1.93 1.12 -6.83; Co -1.93 1.12 -6.83; Co 0.00 0.00 -3.68; Si -1.91 -1.10 -7.65; Si 1.91 -1.10 -7.65; Si 0.00 2.21 -7.65; Si 1.88 1.09 -4.48; Si 0.00 -2.18 -4.48; Si -1.89 1.09 -4.48"}}], "run_times": ["rev-vdW-DF2 single points on a crystal at several volumes in VASP, 3 runs (2 to 3 atoms): 390 to 539 s each on 16 vCPUs (AMD EPYC).", "RPBE single points on a crystal at several volumes in VASP, 3 runs (2 to 3 atoms): 23 to 63 s each on 16 vCPUs (AMD EPYC).", "BEEF-vdW single points on a crystal at several volumes in VASP, 3 runs (2 to 3 atoms): 395 to 542 s each on 16 vCPUs (AMD EPYC).", "r²SCAN+rVV10 single points on a crystal at several volumes in VASP, 3 runs (2 to 3 atoms): 148 to 367 s each on 16 vCPUs (AMD EPYC).", "a search with the learned potential PET-MAD, 5 runs (48 atoms): 39 to 68 s each on 16 vCPUs (AMD EPYC, Intel Xeon).", "rev-vdW-DF2 relaxation of a slab in VASP, with the learned potential PET-MAD choosing the steps, 7 runs (48 atoms): 300 to 621 s each on 16 vCPUs (AMD EPYC, Intel Xeon).", "rev-vdW-DF2 single point on a slab in VASP, with Bader's charges by critic2, 5 runs (48 atoms): 340 to 763 s each on 16 vCPUs (AMD EPYC, Intel Xeon).", "RPBE, BEEF-vdW and r²SCAN+rVV10 single points on a slab in VASP, 5 runs (48 atoms): 1,640 to 3,276 s each on 16 vCPUs (AMD EPYC).", "rev-vdW-DF2 test for spin in VASP, 5 runs (48 atoms): 471 to 879 s each on 16 vCPUs (AMD EPYC, Intel Xeon)."]}